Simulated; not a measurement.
{"series": "A film of a tetragonal (P4mm) perovskite-type crystal (001), 17 cation planes thick, ending in BO₂, at the polar bulk's lattice, between Rh-ended RhAl(001) electrodes", "what_changes": "the film", "about": "These values are gathered from the members' own records, and the series may have further members that aren't given here. A pair of members is compared in the methods that have both. The methods disagree on it if two put it in opposite orders, each by more than any stated margin, and it's otherwise too close to tell if one is within that margin. Signs are counted likewise. A percentage is null where the mean size is within the margin. Agreement between methods doesn't show that they're right.", "quantities": [{"quantity": "the electron barrier at the top electrode, with the polarisation pointing towards it, with HSE06's band edges, in eV", "methods_and_checks": ["Each is a shorted, periodic stack at 0 K, relaxed in r²SCAN+rVV10 in VASP from one domain, with interfaces that the learned potential PET-MAD proposed. The other methods are single points on that structure. The electrodes are strained onto the film, by amounts and in cells that can differ between members. An alloy is one ordered arrangement. A stack with an electrode of pure Fe, Co or Ni has collinear spin, and any other has no spin, even if it's magnetic. A barrier is the distance from the Fermi level to the film's band edge, extrapolated to its outermost cations along the straight line of the electrostatic potential at its middle's atoms, whose slope is the field. In a polar (001) fluorite that line is fitted with a tail from each face, which falls to 31% a plane, so its field is the one that the middle would have without the faces' distortions. The values with HSE06's edges are r²SCAN+rVV10's, moved by HSE06's shift of the edge in the film's bulk, so for one bulk their changes are r²SCAN+rVV10's own. These ideal interfaces miss our marks against measured ones, which are rough, oxidised and full of defects. Our 52 barriers with HSE06's edges are a mean of 0.6 eV (28%) off, counting three that we couldn't calculate as wholly wrong, and their changes between electrodes 0.47 eV (94%), with 71% of signs right. In GaN the Fermi level always came out too near the valence band, by up to 1.2 eV. In our own tests, HSE06 in the whole stack differed from its edges alone by a mean of 0.15 eV, and by up to 0.7 (25%). An electrode twice as thick moved two stacks' barriers by up to 0.07 eV (3%), and Quantum ESPRESSO matched VASP's PBEsol barriers to a mean of 0.01 eV (under 1%). Faces of nearly the same energy can have very different barriers, and the search can miss a lower one. Between HfO₂, Hf₀.₅Zr₀.₅O₂ and ZrO₂ on one electrode, beyond the usual shift between those films, 30% of the barriers differed by over 0.25 eV (14% of their mean), and the worst by 2.5 eV, which can reverse the change on switching. So such a difference may come from the face that was found, and not from the film or electrode."]}, {"quantity": "the electron barrier at the top electrode, with the polarisation pointing towards it, in eV", "methods_and_checks": ["Each is a shorted, periodic stack at 0 K, relaxed in r²SCAN+rVV10 in VASP from one domain, with interfaces that the learned potential PET-MAD proposed. The other methods are single points on that structure. The electrodes are strained onto the film, by amounts and in cells that can differ between members. An alloy is one ordered arrangement. A stack with an electrode of pure Fe, Co or Ni has collinear spin, and any other has no spin, even if it's magnetic. A barrier is the distance from the Fermi level to the film's band edge, extrapolated to its outermost cations along the straight line of the electrostatic potential at its middle's atoms, whose slope is the field. In a polar (001) fluorite that line is fitted with a tail from each face, which falls to 31% a plane, so its field is the one that the middle would have without the faces' distortions. These ideal interfaces miss our marks against measured ones, which are rough, oxidised and full of defects. Our 52 barriers with HSE06's edges are a mean of 0.6 eV (28%) off, counting three that we couldn't calculate as wholly wrong, and their changes between electrodes 0.47 eV (94%), with 71% of signs right. In GaN the Fermi level always came out too near the valence band, by up to 1.2 eV. In our own tests, HSE06 in the whole stack differed from its edges alone by a mean of 0.15 eV, and by up to 0.7 (25%). An electrode twice as thick moved two stacks' barriers by up to 0.07 eV (3%), and Quantum ESPRESSO matched VASP's PBEsol barriers to a mean of 0.01 eV (under 1%). Faces of nearly the same energy can have very different barriers, and the search can miss a lower one. Between HfO₂, Hf₀.₅Zr₀.₅O₂ and ZrO₂ on one electrode, beyond the usual shift between those films, 30% of the barriers differed by over 0.25 eV (14% of their mean), and the worst by 2.5 eV, which can reverse the change on switching. So such a difference may come from the face that was found, and not from the film or electrode."], "members": [{"member": "BaTiO₃", "note": "Its cell has 16 Å², with an electrode strained by up to 6%. It has doubts on the k-mesh. ", "r²SCAN+rVV10": -0.26, "PBEsol": -0.27, "LDA": -0.27, "RPBE": -0.26, "TASK": -0.27}, {"member": "KNbO₃", "note": "Its cell has 16 Å², with an electrode strained by up to 6%. It has doubts on the k-mesh. ", "r²SCAN+rVV10": -0.47, "PBEsol": -0.48, "LDA": -0.48, "RPBE": -0.47}, {"member": "PbTiO₃", "note": "Its cell has 15 Å², with an electrode strained by up to 8%. It has doubts on the k-mesh. ", "r²SCAN+rVV10": -0.29, "PBEsol": -0.29, "LDA": -0.29, "RPBE": -0.29, "TASK": -0.3}, {"member": "PbZr₀.₅Ti₀.₅O₃", "note": "Its cell has 32 Å², with an electrode strained by up to 5%. It has doubts on the k-mesh. ", "r²SCAN+rVV10": -0.11, "PBEsol": -0.18, "LDA": -0.2, "RPBE": -0.17, "TASK": -0.02}]}, {"quantity": "the electron barrier at the top electrode, with the polarisation pointing away from it, with HSE06's band edges, in eV", "methods_and_checks": ["Each is a shorted, periodic stack at 0 K, relaxed in r²SCAN+rVV10 in VASP from one domain, with interfaces that the learned potential PET-MAD proposed. The other methods are single points on that structure. The electrodes are strained onto the film, by amounts and in cells that can differ between members. An alloy is one ordered arrangement. A stack with an electrode of pure Fe, Co or Ni has collinear spin, and any other has no spin, even if it's magnetic. A barrier is the distance from the Fermi level to the film's band edge, extrapolated to its outermost cations along the straight line of the electrostatic potential at its middle's atoms, whose slope is the field. In a polar (001) fluorite that line is fitted with a tail from each face, which falls to 31% a plane, so its field is the one that the middle would have without the faces' distortions. The values with HSE06's edges are r²SCAN+rVV10's, moved by HSE06's shift of the edge in the film's bulk, so for one bulk their changes are r²SCAN+rVV10's own. These ideal interfaces miss our marks against measured ones, which are rough, oxidised and full of defects. Our 52 barriers with HSE06's edges are a mean of 0.6 eV (28%) off, counting three that we couldn't calculate as wholly wrong, and their changes between electrodes 0.47 eV (94%), with 71% of signs right. In GaN the Fermi level always came out too near the valence band, by up to 1.2 eV. In our own tests, HSE06 in the whole stack differed from its edges alone by a mean of 0.15 eV, and by up to 0.7 (25%). An electrode twice as thick moved two stacks' barriers by up to 0.07 eV (3%), and Quantum ESPRESSO matched VASP's PBEsol barriers to a mean of 0.01 eV (under 1%). Faces of nearly the same energy can have very different barriers, and the search can miss a lower one. Between HfO₂, Hf₀.₅Zr₀.₅O₂ and ZrO₂ on one electrode, beyond the usual shift between those films, 30% of the barriers differed by over 0.25 eV (14% of their mean), and the worst by 2.5 eV, which can reverse the change on switching. So such a difference may come from the face that was found, and not from the film or electrode."]}, {"quantity": "the electron barrier at the top electrode, with the polarisation pointing away from it, in eV", "methods_and_checks": ["Each is a shorted, periodic stack at 0 K, relaxed in r²SCAN+rVV10 in VASP from one domain, with interfaces that the learned potential PET-MAD proposed. The other methods are single points on that structure. The electrodes are strained onto the film, by amounts and in cells that can differ between members. An alloy is one ordered arrangement. A stack with an electrode of pure Fe, Co or Ni has collinear spin, and any other has no spin, even if it's magnetic. A barrier is the distance from the Fermi level to the film's band edge, extrapolated to its outermost cations along the straight line of the electrostatic potential at its middle's atoms, whose slope is the field. In a polar (001) fluorite that line is fitted with a tail from each face, which falls to 31% a plane, so its field is the one that the middle would have without the faces' distortions. These ideal interfaces miss our marks against measured ones, which are rough, oxidised and full of defects. Our 52 barriers with HSE06's edges are a mean of 0.6 eV (28%) off, counting three that we couldn't calculate as wholly wrong, and their changes between electrodes 0.47 eV (94%), with 71% of signs right. In GaN the Fermi level always came out too near the valence band, by up to 1.2 eV. In our own tests, HSE06 in the whole stack differed from its edges alone by a mean of 0.15 eV, and by up to 0.7 (25%). An electrode twice as thick moved two stacks' barriers by up to 0.07 eV (3%), and Quantum ESPRESSO matched VASP's PBEsol barriers to a mean of 0.01 eV (under 1%). Faces of nearly the same energy can have very different barriers, and the search can miss a lower one. Between HfO₂, Hf₀.₅Zr₀.₅O₂ and ZrO₂ on one electrode, beyond the usual shift between those films, 30% of the barriers differed by over 0.25 eV (14% of their mean), and the worst by 2.5 eV, which can reverse the change on switching. So such a difference may come from the face that was found, and not from the film or electrode."]}, {"quantity": "the upward polarisation in the film's middle, as a share of the bulk's at the same strain, after relaxing from the upward state", "methods_and_checks": ["Each is a shorted, periodic stack at 0 K, relaxed in r²SCAN+rVV10 in VASP from one domain, with interfaces that the learned potential PET-MAD proposed. The other methods are single points on that structure. The electrodes are strained onto the film, by amounts and in cells that can differ between members. An alloy is one ordered arrangement. A stack with an electrode of pure Fe, Co or Ni has collinear spin, and any other has no spin, even if it's magnetic. The barriers' changes on switching also miss our mark. Eight are a mean of 0.7 eV (130%) from measured ones, which is worse than guessing no change. SrRuO₃'s screening length on BaTiO₃ is 2.1 and 3.4 times two measured ones. An electrode twice as thick moved two stacks' changes by 0.05 eV (14 and 10%). Faces of nearly the same energy can have very different barriers, and the search can miss a lower one. Between HfO₂, Hf₀.₅Zr₀.₅O₂ and ZrO₂ on one electrode, beyond the usual shift between those films, 30% of the barriers differed by over 0.25 eV (14% of their mean), and the worst by 2.5 eV, which can reverse the change on switching. So such a difference may come from the face that was found, and not from the film or electrode."], "members": [{"member": "BaTiO₃", "note": "Its cell has 16 Å², with an electrode strained by up to 6%. It has doubts on the k-mesh. ", "r²SCAN+rVV10": 0.8}, {"member": "KNbO₃", "note": "Its cell has 16 Å², with an electrode strained by up to 6%. It has doubts on the k-mesh. ", "r²SCAN+rVV10": 0.81}, {"member": "PbTiO₃", "note": "Its cell has 15 Å², with an electrode strained by up to 8%. It has doubts on the k-mesh. ", "r²SCAN+rVV10": 0.8}, {"member": "PbZr₀.₅Ti₀.₅O₃", "note": "Its cell has 32 Å², with an electrode strained by up to 5%. It has doubts on the k-mesh. "}]}, {"quantity": "the top electrode's electron barrier with the polarisation pointing away from it, less that with it pointing towards it, in eV", "methods_and_checks": ["Each is a shorted, periodic stack at 0 K, relaxed in r²SCAN+rVV10 in VASP from one domain, with interfaces that the learned potential PET-MAD proposed. The other methods are single points on that structure. The electrodes are strained onto the film, by amounts and in cells that can differ between members. An alloy is one ordered arrangement. A stack with an electrode of pure Fe, Co or Ni has collinear spin, and any other has no spin, even if it's magnetic. A barrier is the distance from the Fermi level to the film's band edge, extrapolated to its outermost cations along the straight line of the electrostatic potential at its middle's atoms, whose slope is the field. In a polar (001) fluorite that line is fitted with a tail from each face, which falls to 31% a plane, so its field is the one that the middle would have without the faces' distortions. A cubic electrode on a perovskite starts from one registry in both polarities, and otherwise each polarity has its own lowest interfaces. A change in their bonding can outweigh the imperfect screening, and reverse the sign. The barriers' changes on switching also miss our mark. Eight are a mean of 0.7 eV (130%) from measured ones, which is worse than guessing no change. SrRuO₃'s screening length on BaTiO₃ is 2.1 and 3.4 times two measured ones. An electrode twice as thick moved two stacks' changes by 0.05 eV (14 and 10%). Faces of nearly the same energy can have very different barriers, and the search can miss a lower one. Between HfO₂, Hf₀.₅Zr₀.₅O₂ and ZrO₂ on one electrode, beyond the usual shift between those films, 30% of the barriers differed by over 0.25 eV (14% of their mean), and the worst by 2.5 eV, which can reverse the change on switching. So such a difference may come from the face that was found, and not from the film or electrode."]}, {"quantity": "the top electrode's effective screening length, in Å", "methods_and_checks": ["Each is a shorted, periodic stack at 0 K, relaxed in r²SCAN+rVV10 in VASP from one domain, with interfaces that the learned potential PET-MAD proposed. The other methods are single points on that structure. The electrodes are strained onto the film, by amounts and in cells that can differ between members. An alloy is one ordered arrangement. A stack with an electrode of pure Fe, Co or Ni has collinear spin, and any other has no spin, even if it's magnetic. A barrier is the distance from the Fermi level to the film's band edge, extrapolated to its outermost cations along the straight line of the electrostatic potential at its middle's atoms, whose slope is the field. In a polar (001) fluorite that line is fitted with a tail from each face, which falls to 31% a plane, so its field is the one that the middle would have without the faces' distortions. The effective screening length is ε₀ times the barrier's change on switching, over the displacement field's. A cubic electrode on a perovskite starts from one registry in both polarities, and otherwise each polarity has its own lowest interfaces. A change in their bonding can outweigh the imperfect screening, and reverse the sign. The barriers' changes on switching also miss our mark. Eight are a mean of 0.7 eV (130%) from measured ones, which is worse than guessing no change. SrRuO₃'s screening length on BaTiO₃ is 2.1 and 3.4 times two measured ones. An electrode twice as thick moved two stacks' changes by 0.05 eV (14 and 10%). Faces of nearly the same energy can have very different barriers, and the search can miss a lower one. Between HfO₂, Hf₀.₅Zr₀.₅O₂ and ZrO₂ on one electrode, beyond the usual shift between those films, 30% of the barriers differed by over 0.25 eV (14% of their mean), and the worst by 2.5 eV, which can reverse the change on switching. So such a difference may come from the face that was found, and not from the film or electrode."]}, {"quantity": "the field along the polarisation, in MV/cm", "methods_and_checks": ["Each is a shorted, periodic stack at 0 K, relaxed in r²SCAN+rVV10 in VASP from one domain, with interfaces that the learned potential PET-MAD proposed. The other methods are single points on that structure. The electrodes are strained onto the film, by amounts and in cells that can differ between members. An alloy is one ordered arrangement. A stack with an electrode of pure Fe, Co or Ni has collinear spin, and any other has no spin, even if it's magnetic. A barrier is the distance from the Fermi level to the film's band edge, extrapolated to its outermost cations along the straight line of the electrostatic potential at its middle's atoms, whose slope is the field. In a polar (001) fluorite that line is fitted with a tail from each face, which falls to 31% a plane, so its field is the one that the middle would have without the faces' distortions. A cubic electrode on a perovskite starts from one registry in both polarities, and otherwise each polarity has its own lowest interfaces. A change in their bonding can outweigh the imperfect screening, and reverse the sign. The barriers' changes on switching also miss our mark. Eight are a mean of 0.7 eV (130%) from measured ones, which is worse than guessing no change. SrRuO₃'s screening length on BaTiO₃ is 2.1 and 3.4 times two measured ones. An electrode twice as thick moved two stacks' changes by 0.05 eV (14 and 10%). Faces of nearly the same energy can have very different barriers, and the search can miss a lower one. Between HfO₂, Hf₀.₅Zr₀.₅O₂ and ZrO₂ on one electrode, beyond the usual shift between those films, 30% of the barriers differed by over 0.25 eV (14% of their mean), and the worst by 2.5 eV, which can reverse the change on switching. So such a difference may come from the face that was found, and not from the film or electrode."]}]}